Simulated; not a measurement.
{"material": "amorphous SiO₂/largely crystalline HfO₂ with an oxide layer of 50% Pa and 50% Ta, at 3.6×10¹⁴ cations/cm²", "family": "thinner and thicker dipole layers between amorphous silica and largely crystalline hafnia", "design": {"dopant": "Ta", "codopant": "Pa", "share": 50, "cations": 4}, "added_cations_1e14_per_cm2": {"Pa": 1.81, "Ta": 1.81}, "method": "Learned potentials made this structure. NEP89 quenched the two films, and PET-MAD relaxed them, and then, with every mass set to 25 u, melted the middle of the stack at 5000 K, held it at 3200 K for 4.5 ps, cooled it to 1400 K in 9 ps and then to 100 K, and relaxed it. r²SCAN at 500 eV (PAW, Γ point, dipole correction) then relaxed it for up to 12 steps, towards 0.12 eV/Å. Atoms tagged 0 stayed where the potentials put them, and those tagged 2 moved as one body. The undoped stacks' and crystalline oxides' values were calculated beforehand in the DFT code, with the same PAW files. A threshold shift is the vacuum step of a blank, which is the same stack with a layer of HfO₂, less this stack's. The blank's layer has as many cations as this one. What HSE06 adds to the blank is taken from a blank with eight. No cell was tested for whether bonds still join the silica to the hafnia.", "check_against_measurements": "At this dose the method failed its check. With La, Al and Y, mean shifts from the blank were 0.165 V off, where predicting no shift gives 0.166, though the three came out in the measured order. From the stack with no layer, which wasn't the check's zero, they were 0.05 V off. The measured values were interpolated or scaled from other doses, and the other elements and quantities are unchecked at this one. No measured shift was compared for Pa. Measured with Ta alone, in other stacks: about +0.1 V from a cap of unknown dose (Sato et al., VLSI Symposium 2008).", "limits": "There is no silicon channel, gate metal or fixed charge, and the layer was put at the interface by hand. The potentials have no explicit long-range electrostatics. PET-MAD's energies favour large dipoles more than r²SCAN's do, so it probably exaggerates differences between layers. The slab's free faces can set its gap. The melt's height is fixed by an assumed volume for each oxide, which the added thickness mostly repeats.", "note": "This is one small glass. Its step scatters from glass to glass by 0.6 to 1.2 V, depending on the layer, so only the mean of many is a prediction. A state's shares are as the DFT code divides it among the atoms, and another division would give other shares.", "zero_of_the_shifts": "The blank only adds HfO₂ to HfO₂, which should shift nothing, yet its vacuum step lies 0.21 ± 0.05 V from that of the stack with no layer, for an unknown cause. So the zero of these shifts is unsure by about that much, and those from the blank were mostly more negative than the measured ones.", "threshold_shift_of_all_cells_V": {"mean": -0.216, "standard_error": 0.064, "cells": 125, "mean_from_the_stack_with_no_layer": -0.003}, "r2SCAN": {"vacuum_step_hafnia_less_silica_eV": -0.838, "slab_gap_eV": 3.085, "highest_filled_state_shares": {"O": 0.94, "Si": 0.0, "Hf": 0.04, "Ta": 0.0, "Pa": 0.01}, "lowest_empty_state_shares": {"O": 0.11, "Si": 0.0, "Hf": 0.01, "Ta": 0.0, "Pa": 0.87}, "threshold_shift_V": -1.118, "largest_force_left_eV_per_angstrom": 0.131, "dopants": {"Pa": {"effective_coordination_number": 4.83, "oxygen_bond_angstrom": 2.117, "share_of_its_oxygens_on_Si": 0.11, "share_of_its_oxygens_on_Hf": 0.89}, "Ta": {"effective_coordination_number": 4.63, "oxygen_bond_angstrom": 1.899, "share_of_its_oxygens_on_Si": 0.5, "share_of_its_oxygens_on_Hf": 0.6}}, "Si_O_Si_bridges": 42, "oxygens_on_one_Si": 12, "O_O_bonds": 0}, "structure_from_the_learned_potentials": {"cell_angstrom": [10.5, 10.5, 28.0], "elements": "O O O O O Si O Si O O O O Si O Si O Si O Si O O O O Si O Si Si Si O Si O O O Si O Si Si O Si Si O O Si O O Si O Si O O O O O O O Si Si O O O O Si O O O O O O Si O O Si O O O O Hf O Hf Hf Hf Hf O O O O O O O Hf O O O O O O Hf O Hf Hf O O O O O O Hf O O O O Hf O Hf O O O Hf O Hf O O O O Hf O O O O O Hf Hf Hf O O Hf Hf O O Hf O Hf Hf Hf O O O O Ta O O O O Ta Pa O O Pa", "tags": "11101000101010011001111111101001000111111101001000110011101000000100001011211122222121222121112122121111212211212121222222112212221211111211211211111111111111", "positions_angstrom": [[4.987, 1.157, 10.299], [2.196, 8.485, 12.181], [5.432, 6.55, 10.549], [7.817, 4.798, 7.803], [0.553, 4.048, 11.789], [1.522, 1.25, 6.053], [5.402, 3.393, 7.546], [4.64, 0.647, 6.184], [6.751, 10.3, 13.208], [2.52, 8.545, 5.232], [3.811, 4.789, 9.524], [1.077, 5.396, 6.533], [4.784, 10.481, 9.204], [9.558, 6.74, 7.764], [8.636, 4.002, 6.647], [9.634, 0.958, 9.25], [3.89, 5.348, 13.819], [3.071, 0.876, 5.938], [10.462, 2.067, 8.406], [3.689, 1.515, 15.055], [3.735, 5.491, 12.19], [7.564, 6.996, 9.243], [4.86, 1.842, 12.782], [10.166, 5.391, 11.352], [0.417, 1.433, 11.508], [1.323, 8.111, 10.911], [7.798, 9.498, 12.33], [1.106, 8.886, 5.95], [5.408, 5.093, 14.263], [4.436, 5.568, 5.551], [0.708, 10.421, 5.49], [0.782, 2.99, 9.472], [4.964, 9.688, 5.55], [10.241, 6.297, 6.345], [1.336, 2.779, 5.447], [0.494, 9.066, 15.897], [4.623, 5.189, 10.876], [8.675, 0.081, 11.496], [4.484, 2.328, 11.314], [10.051, 0.284, 10.688], [2.302, 7.741, 9.671], [9.346, 5.098, 9.979], [2.011, 4.146, 6.079], [0.344, 9.381, 10.529], [1.316, 8.785, 7.576], [4.153, 4.334, 8.031], [2.851, 2.591, 11.178], [5.995, 3.208, 6.022], [0.04, 7.7, 5.567], [4.352, 5.691, 7.172], [0.477, 6.755, 11.142], [8.872, 8.63, 13.195], [7.597, 3.036, 5.916], [9.241, 5.176, 5.678], [3.191, 10.109, 9.234], [1.256, 2.761, 10.988], [6.422, 7.764, 10.102], [9.753, 3.099, 7.388], [7.109, 8.365, 11.424], [5.626, 4.54, 5.157], [3.855, 8.33, 7.471], [4.02, 8.399, 5.842], [4.667, 7.1, 5.106], [5.421, 1.825, 5.418], [1.115, 1.322, 7.598], [5.676, 9.107, 9.458], [2.792, 3.655, 7.432], [5.012, 0.698, 7.768], [2.661, 8.774, 8.494], [3.067, 4.83, 5.037], [5.328, 3.726, 11.124], [8.626, 5.834, 8.733], [3.335, 6.711, 14.541], [0.389, 10.126, 17.14], [2.222, 1.817, 22.961], [9.118, 5.53, 19.31], [3.754, 9.529, 18.831], [5.765, 2.667, 19.212], [7.472, 8.215, 22.534], [2.22, 5.629, 21.439], [0.472, 8.216, 22.537], [0.472, 2.965, 22.536], [7.472, 6.742, 21.146], [7.726, 5.149, 17.216], [0.471, 9.467, 20.952], [1.751, 8.007, 16.101], [0.472, 1.494, 21.147], [5.723, 7.07, 22.96], [0.472, 4.216, 20.954], [3.994, 4.173, 18.743], [9.22, 9.509, 22.908], [9.452, 0.167, 19.326], [2.191, 4.965, 19.37], [0.412, 4.244, 15.295], [9.221, 1.817, 22.96], [0.941, 9.745, 14.52], [3.972, 8.215, 22.538], [7.471, 1.492, 21.146], [7.65, 9.53, 18.827], [5.721, 5.628, 21.438], [1.228, 2.014, 14.172], [0.808, 2.723, 17.657], [5.733, 10.349, 19.286], [9.454, 1.632, 15.692], [2.221, 7.068, 22.963], [9.456, 8.189, 18.789], [5.72, 0.379, 21.436], [9.221, 7.068, 22.962], [7.179, 8.018, 17.7], [0.687, 6.772, 14.119], [3.969, 4.215, 20.955], [0.697, 9.151, 18.968], [7.471, 9.466, 20.951], [1.7, 5.829, 15.794], [3.97, 9.465, 20.953], [2.809, 4.316, 14.413], [2.219, 9.51, 22.911], [2.221, 0.38, 21.437], [0.472, 6.743, 21.147], [9.222, 0.38, 21.435], [5.721, 1.819, 22.961], [5.721, 4.26, 22.913], [7.619, 0.676, 17.657], [2.199, 0.163, 19.329], [7.471, 2.964, 22.537], [3.972, 1.493, 21.148], [7.994, 3.474, 14.242], [3.971, 6.741, 21.15], [7.469, 4.216, 20.953], [2.218, 4.26, 22.914], [7.194, 4.038, 18.834], [9.222, 5.629, 21.438], [6.864, 4.524, 15.452], [6.025, 3.433, 16.899], [4.282, 10.36, 17.182], [2.534, 8.537, 14.102], [5.59, 1.392, 17.539], [9.221, 4.258, 22.91], [2.357, 8.12, 18.764], [9.573, 1.424, 17.655], [5.722, 9.51, 22.91], [0.285, 4.416, 18.758], [8.789, 6.836, 17.418], [3.972, 2.964, 22.538], [6.206, 1.169, 15.557], [9.175, 5.655, 12.612], [3.648, 2.41, 17.771], [9.633, 8.143, 15.846], [9.361, 7.022, 14.0], [0.277, 5.884, 17.324], [9.016, 3.033, 18.678], [8.119, 6.259, 15.138], [3.012, 4.8, 16.952], [5.238, 0.582, 14.148], [2.367, 2.625, 15.992], [5.614, 5.343, 19.25], [4.22, 9.505, 14.188], [9.922, 2.794, 14.058]]}, "structure_after_r2SCAN": {"cell_angstrom": [10.5, 10.5, 28.0], "elements": "O O O O O Si O Si O O O O Si O Si O Si O Si O O O O Si O Si Si Si O Si O O O Si O Si Si O Si Si O O Si O O Si O Si O O O O O O O Si Si O O O O Si O O O O O O Si O O Si O O O O Hf O Hf Hf Hf Hf O O O O O O O Hf O O O O O O Hf O Hf Hf O O O O O O Hf O O O O Hf O Hf O O O Hf O Hf O O O O Hf O O O O O Hf Hf Hf O O Hf Hf O O Hf O Hf Hf Hf O O O O Ta O O O O Ta Pa O O Pa", "tags": "11101000101010011001111111101001000111111101001000110011101000000100001011211122222121222121112122121111212211212121222222112212221211111211211211111111111111", "positions_angstrom": [[4.984, 1.136, 10.323], [2.224, 8.386, 12.218], [5.478, 6.53, 10.641], [7.817, 4.798, 7.803], [0.586, 4.093, 11.772], [1.522, 1.25, 6.053], [5.402, 3.393, 7.546], [4.64, 0.647, 6.184], [6.592, 10.209, 13.03], [2.52, 8.545, 5.232], [3.884, 4.784, 9.545], [1.077, 5.396, 6.533], [4.781, 10.476, 9.214], [9.558, 6.74, 7.764], [8.636, 4.002, 6.647], [9.667, 0.971, 9.319], [3.948, 5.223, 13.919], [3.071, 0.876, 5.938], [10.462, 2.067, 8.406], [4.301, 1.774, 15.407], [3.84, 5.394, 12.287], [7.508, 6.964, 9.168], [4.773, 1.773, 12.859], [10.154, 5.414, 11.365], [0.474, 1.473, 11.565], [1.355, 8.098, 10.922], [7.809, 9.441, 12.355], [1.106, 8.886, 5.95], [5.445, 4.901, 14.416], [4.436, 5.568, 5.551], [0.708, 10.421, 5.49], [0.798, 2.988, 9.465], [4.964, 9.688, 5.55], [10.241, 6.297, 6.345], [1.336, 2.779, 5.447], [0.471, 8.878, 16.017], [4.689, 5.137, 10.927], [8.802, 0.044, 11.662], [4.501, 2.283, 11.381], [10.111, 0.3, 10.758], [2.328, 7.739, 9.674], [9.331, 5.107, 9.99], [2.011, 4.146, 6.079], [0.431, 9.417, 10.565], [1.316, 8.785, 7.576], [4.153, 4.334, 8.031], [2.874, 2.62, 11.183], [5.995, 3.208, 6.022], [0.04, 7.7, 5.567], [4.352, 5.691, 7.172], [0.46, 6.774, 11.116], [8.712, 8.553, 13.38], [7.597, 3.036, 5.916], [9.241, 5.176, 5.678], [3.182, 10.12, 9.217], [1.285, 2.805, 10.982], [6.433, 7.743, 10.094], [9.753, 3.099, 7.388], [7.288, 8.346, 11.309], [5.626, 4.54, 5.157], [3.855, 8.33, 7.471], [4.02, 8.399, 5.842], [4.667, 7.1, 5.106], [5.421, 1.825, 5.418], [1.115, 1.322, 7.598], [5.648, 9.082, 9.481], [2.792, 3.655, 7.432], [5.012, 0.698, 7.768], [2.661, 8.774, 8.494], [3.067, 4.83, 5.037], [5.379, 3.663, 11.154], [8.626, 5.834, 8.733], [3.385, 6.597, 14.625], [0.374, 9.93, 17.255], [2.2, 1.602, 23.101], [9.099, 5.33, 19.402], [3.728, 9.368, 18.944], [5.76, 2.54, 19.209], [7.449, 7.999, 22.674], [2.198, 5.413, 21.579], [0.449, 8.001, 22.677], [0.449, 2.749, 22.676], [7.449, 6.526, 21.286], [7.5, 5.109, 17.345], [0.448, 9.251, 21.092], [1.739, 7.831, 16.189], [0.45, 1.278, 21.287], [5.7, 6.854, 23.1], [0.45, 4.001, 21.094], [3.99, 4.008, 18.97], [9.197, 9.293, 23.048], [9.467, -0.016, 19.453], [2.165, 4.806, 19.507], [0.502, 4.006, 15.368], [9.198, 1.602, 23.1], [0.82, 9.487, 14.575], [3.95, 7.999, 22.678], [7.448, 1.277, 21.286], [7.637, 9.365, 18.957], [5.698, 5.413, 21.578], [1.4, 1.68, 14.579], [0.842, 2.539, 17.759], [5.707, 10.156, 19.367], [9.44, 1.444, 15.808], [2.198, 6.853, 23.103], [9.44, 7.989, 18.938], [5.698, 0.164, 21.576], [9.199, 6.852, 23.102], [7.193, 7.894, 17.781], [0.697, 6.617, 14.182], [3.947, 3.999, 21.095], [0.675, 8.964, 19.112], [7.448, 9.25, 21.091], [1.692, 5.679, 15.875], [3.947, 9.249, 21.093], [2.84, 4.203, 14.502], [2.196, 9.294, 23.051], [2.198, 0.164, 21.577], [0.449, 6.527, 21.287], [9.199, 0.164, 21.575], [5.699, 1.603, 23.101], [5.698, 4.045, 23.053], [7.645, 0.525, 17.829], [2.16, -0.03, 19.477], [7.449, 2.749, 22.677], [3.949, 1.277, 21.288], [8.215, 3.337, 14.286], [3.948, 6.526, 21.29], [7.446, 4.0, 21.093], [2.196, 4.044, 23.054], [7.225, 3.845, 18.921], [9.199, 5.414, 21.578], [6.982, 4.327, 15.505], [6.463, 2.962, 16.819], [4.103, 10.261, 17.288], [2.46, 8.36, 14.149], [5.607, 1.164, 17.488], [9.198, 4.043, 23.05], [2.332, 7.952, 18.869], [9.603, 1.237, 17.782], [5.699, 9.295, 23.05], [0.29, 4.218, 18.86], [8.762, 6.663, 17.564], [3.949, 2.749, 22.678], [6.331, 0.348, 15.668], [9.154, 5.708, 12.602], [3.696, 2.292, 17.94], [9.626, 7.945, 15.982], [9.36, 6.939, 14.099], [0.25, 5.651, 17.382], [9.042, 2.873, 18.764], [8.241, 6.01, 15.213], [2.997, 4.618, 17.069], [5.233, 0.442, 14.228], [2.563, 2.549, 16.168], [5.599, 5.155, 19.391], [3.99, 9.571, 14.271], [10.085, 2.521, 14.222]]}, "run_times": ["melt and quench of 2 cells with the learned potential PET-MAD, 64 runs (158 atoms): 1,996 to 6,061 s each on 4 vCPUs (AMD EPYC, Intel Xeon).", "r²SCAN relaxation, 128 runs (158 atoms): 222 to 3,724 s each on 16 vCPUs (AMD EPYC, Intel Xeon).", "HSE06 single point, 4 runs (158 atoms): 370 to 707 s each on 16 vCPUs (AMD EPYC, Intel Xeon)."]}